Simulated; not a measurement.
{"formula": "LiGdW2O8", "space_group": "P2/c", "property": "Bader charges", "method": {"name": "r²SCAN, with Bader's analysis of the density", "program": "our DFT code", "known_error": "In our tests on over 100 crystals, our DFT code's and VASP's mean charges of an element differed by 0.01 e in the median, and by about 0.3 e at most, in perchlorates, where our DFT code's match a calculation with all the electrons."}, "notes": ["Sites are numbered by element in the order of the structure's list, and are given only where an element's atoms differ by 0.05 e or more.", "A Bader charge is not an oxidation state: in a salt it's usually smaller, and in an alloy it also counts how the atoms share the space.", "Our own script averages the atoms' charges, and gives any maximum of the density on a bond between two like atoms of a non-metal or metalloid to those atoms.", "The values leave out spin–orbit coupling.", "The remaining notes are on the crystal's structure and ground state.", "In a wide-gap oxide of Ti, V, Nb, Ta, Mo or W, the gap in r²SCAN is typically 0 to 15% below the measured edge of absorption, by our tests.", "r²SCAN can choose the wrong magnetic order, or give one to a crystal that really has none."], "caution": "The crystal's structure or ground state is in some doubt; see the notes after the results.", "structure": {"cell": {"a": 4.987, "b": 5.902, "c": 10.934, "beta": 112.89}, "sites": [["Li", "2e", 0, 0.2411, 0.25], ["Gd", "2f", 0.5, 0.6956, 0.25], ["W", "4g", 0.2662, 0.1794, 0.0199], ["O", "4g", 0.1413, 0.1085, 0.5936], ["O", "4g", 0.2233, 0.3654, 0.1386], ["O", "4g", 0.2909, 0.3699, 0.8981], ["O", "4g", 0.3578, 0.0803, 0.3858]], "relaxed_in": "r²SCAN", "starting_structure": "a calculated one from the Alexandria database"}, "values": {"mean_charges_e": {"Li": 0.92, "Gd": 2.27, "W": 3.09, "O": -1.17}, "charges_of_unlike_sites_e": {"O1": -1.25, "O2": -1.12, "O3": -1.11, "O4": -1.21}, "mean_basin_volumes_Å3": {"Li": 3.4, "Gd": 14.4, "W": 9.1, "O": 14.0}}, "ground_state": {"method": "r²SCAN", "program": "our DFT code", "energy_above_hull_meV_per_atom": 0, "magnetic_order": "antiferromagnetic", "kind_of_order_is_decided_in_this_method": false}, "notes_on_the_results": {"notes": ["The remaining notes are on the crystal's structure and ground state.", "The magnetic order is undecided, since the lowest states are too close to rank with confidence.", "The gap depends on the order: in r²SCAN and on the same k-points, another state, with a net moment of 7.0 μB per formula unit, has a gap that is 0.05 eV narrower."]}, "run_times": {"this_property": ["Our DFT code, r²SCAN single point with Bader charges (24 atoms, 140 k-points, spin-polarised): 81 s on 16 vCPUs (Intel Xeon)."]}}